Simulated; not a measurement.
{"formula": "Zn(IO3)(OH)", "space_group": "Cc", "property": "second-order optical susceptibility", "method": {"name": "r²SCAN perturbation theory to third order, for the electrons at low frequency with the ions held, on the structure from r²SCAN+rVV10", "program": "The DFT code, with our own scripts for the figures over directions", "known_error": "In our tests on 17 crystals with gaps over 1.5 eV in r²SCAN, a main entry was typically 15% from the one measured with infrared light and at worst 3 times it, in NaNO₂, and small entries were far rougher."}, "notes": ["The response has local fields but no excitons, and keeps r²SCAN's own gap, which is about 4.0 eV on its k-mesh, though a mesh can miss the band edges.", "d is half of χ⁽²⁾, in Voigt's notation with x along a, y along b and z normal to both. Symmetry, and Kleinman's at low frequency, gives the entries that aren't listed, and all change sign in the inverted crystal.", "A powder's d is Kurtz and Perry's root mean square over orientations, which ignores phase matching. The largest d is a size, without its sign.", "The groups that contain hydrogen are held in one orientation here. In a real crystal such groups often turn or are disordered, which can average their share of the effect away.", "r²SCAN can make the gap of an oxide of Zn far too narrow and the electrons' response too large, as in our tests it made ZnO's d₃₃ three times what Zu et al. (arXiv:2304.14532) measured.", "The values leave out spin–orbit coupling.", "The remaining notes are on the crystal's structure and ground state.", "The gap in r²SCAN+rVV10 is typically 20 to 30% too narrow, by our tests."], "structure": {"cell": {"a": 5.522, "b": 11.221, "c": 6.261, "beta": 96.69}, "sites": [["Zn", "4a", 0, 0.0451, 0], ["H", "4a", 0.2035, 0.4356, 0.7538], ["I", "4a", 0.3845, 0.1808, 0.7186], ["O", "4a", 0.1517, 0.343, 0.406], ["O", "4a", 0.1518, 0.1927, 0.9026], ["O", "4a", 0.3267, 0.0278, 0.6291], ["O", "4a", 0.3799, 0.4301, 0.7813]], "relaxed_in": "r²SCAN+rVV10", "starting_structure": "a calculated one from the Materials Project"}, "values": {"powder_d_pm_per_V": 2.64, "largest_d_with_pump_and_harmonic_polarised_alike_pm_per_V": 3.89, "light_polarised_for_that_d": "at θ = 42° from z and φ = 90° from x", "d_pm_per_V": {"d33": -3.17, "d32": -2.6, "d31": -0.97, "d12": -0.58, "d11": 0.49, "d13": 0.44}, "refractive_indices_for_light_polarised": {"at θ = 22° from z and φ = 180° from x": 1.781, "along b": 1.827, "at θ = 68° from z and φ = 0° from x": 1.872}, "miller_ratio_pm_per_V": 0.206}, "ground_state": {"method": "r²SCAN+rVV10", "program": "dft", "energy_above_hull_meV_per_atom": 56, "magnetic_order": "none"}, "notes_on_the_results": {"notes": ["Miller's ratio is the powder's d over the cube of the mean linear susceptibility. The run bounds its own numerical error at 0.01 pm/V in an entry of d.", "The remaining notes are on the crystal's structure and ground state.", "Another structure of this formula, in space group Cc too but with its atoms arranged differently, lies 6 meV per atom below the crystal."]}, "run_times": {"this_property": ["r²SCAN DFPT Raman tensors and χ⁽²⁾ with their ground state (14 atoms, 3×3×3 k-mesh, 4×4×4 k-mesh for the density and further k-points of its own for the field's response): 49 s on 16 vCPUs (AMD EPYC)."]}}